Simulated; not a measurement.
{"formula": "AgHg2AlTe4", "space_group": "I-42m", "property": "lattice thermal conductivity", "of": {"temperature_K": 300}, "method": {"name": "the phonons' Boltzmann equation with three-phonon, four-phonon and isotope scattering, and wave-like tunnelling between branches, on forces from r²SCAN+rVV10", "program": "The DFT code, phono3py 4.13 and FourPhonon 1.3, with our own scripts for the force constants", "known_error": "In our test of r²SCAN near 300 K on 7 crystals with such strongly damped phonons, it was typically a factor of 1.4 from the measured value, and mostly too low."}, "notes": ["The crystal is taken as perfectly ordered, and any mixing of its elements on one kind of site, as in a solid solution, would usually lower the conductivity, and greatly if their masses differ widely.", "The conductivity is a mean over directions, for the perfect lattice as it is at 0 K, whether or not that survives to this temperature.", "The force constants were fitted to the forces in 140 randomly displaced supercells, with Born charges found by perturbation theory with r²SCAN.", "The strongest bonds set the cubic forces' share, which says little of a loosely held atom.", "The carriers' medians are weighted by the heat that each mode carries, and that of the free path needn't be the product of the other two. These medians follow whichever modes still carry the heat, so more scattering can raise them.", "Branches are counted from the lowest at each wavevector.", "The phonons' mesh has 1,210 wavevectors, and a listed mode's share of the heat is that of all its equivalent wavevectors together. The modes nearest Γ also stand for the longer waves that the mesh misses, so their shares, and those of the lowest frequencies, depend on the mesh. The four-phonon rates are sampled at random, so the lifetime and share of a mode that is scattered mostly that way can be far off.", "Tunnelling between branches is in the conductivity, and is left out of the shares of the heat and of the medians.", "The grains' walls are taken to scatter every phonon. The values by axis within one grain have the bulk crystal's tunnelling.", "Wavevectors q are in the reciprocal axes of the conventional cell.", "The values leave out spin–orbit coupling.", "The remaining notes are on the crystal's structure and ground state.", "The ground state's two gaps alone don't show whether spin–orbit coupling has inverted the bands.", "r²SCAN+rVV10 puts Cu's and Ag's filled d levels too high, so such a compound's gap is typically 0.6 to 1.1 eV too narrow, and can close.", "With spin–orbit coupling a gap in r²SCAN+rVV10 is usually too narrow, unless the bands are inverted, so it needn't be nearer the real one than the gap without."], "caution": "Some of these results are doubtful; see the notes after them.", "structure": {"cell": {"a": 6.433, "c": 12.531}, "sites": [["Ag", "2a", 0, 0, 0], ["Hg", "4d", 0, 0.5, 0.25], ["Al", "2b", 0, 0, 0.5], ["Te", "8i", 0.2401, 0.2401, 0.3834]], "relaxed_in": "r²SCAN+rVV10", "starting_structure": "a calculated one from the Alexandria database"}, "values": {"conductivity_W_per_m_K": 0.55, "conductivity_by_axis_W_per_m_K": {"a": 0.61, "b": 0.61, "c": 0.43}, "isotopically_pure_conductivity_W_per_m_K": 0.55, "conductivity_in_100_nm_grains_W_per_m_K": 0.42, "conductivity_by_axis_within_one_100_nm_grain_W_per_m_K": {"a": 0.47, "b": 0.47, "c": 0.32}, "frequency_below_which_heat_is_carried_in_100_nm_grains_cm-1": {"50%": 25, "90%": 73}, "percent_of_heat_by_the_lowest_three_branches_in_100_nm_grains": 50, "lattice_thermal_diffusivity_mm2_per_s": 0.44, "isochoric_heat_capacity_MJ_per_m3_K": 1.23, "heat_carriers": {"median_free_path_nm": 15, "median_speed_km_per_s": 1.4, "median_lifetime_ps": 12, "percent_of_heat_capacity_that_carries_half_the_heat": 0.52}, "frequency_below_which_heat_is_carried_cm-1": {"50%": 17, "90%": 70}, "percent_of_heat_by_frequency_cm-1": {"0 to 10": 21, "10 to 20": 35, "20 to 30": 11, "30 to 40": 5, "40 to 50": 5, "50 to 60": 5, "60 to 70": 7, "70 to 80": 4, "80 to 90": 1, "90 to 100": 2, "over 100": 4}, "percent_of_heat_by_branch": {"1": 28, "2": 26, "3": 9, "4": 1, "5": 2, "6": 6, "7 to 24": 28}, "modes_that_carry_the_most_heat": [{"branch": 1, "at": "q = (1/11, 0, 0)", "equivalent_wavevectors": 4, "frequency_cm-1": 7, "speed_km_per_s": 1.6, "lifetime_ps": 130, "percent_of_heat": 6.7}, {"branch": 2, "at": "q = (1/11, 0, 0)", "equivalent_wavevectors": 4, "frequency_cm-1": 8, "speed_km_per_s": 1.5, "lifetime_ps": 110, "percent_of_heat": 5.1}, {"branch": 2, "at": "q = (1/11, 1/11, 0)", "equivalent_wavevectors": 4, "frequency_cm-1": 13, "speed_km_per_s": 1.7, "lifetime_ps": 82, "percent_of_heat": 4.3}, {"branch": 1, "at": "q = (1/11, 0, 1/5)", "equivalent_wavevectors": 8, "frequency_cm-1": 8, "speed_km_per_s": 1.0, "lifetime_ps": 99, "percent_of_heat": 4.0}, {"branch": 3, "at": "q = (0, 0, 1/5)", "equivalent_wavevectors": 2, "frequency_cm-1": 15, "speed_km_per_s": 2.8, "lifetime_ps": 38, "percent_of_heat": 3.7}, {"branch": 2, "at": "q = (1/11, 0, 1/5)", "equivalent_wavevectors": 8, "frequency_cm-1": 13, "speed_km_per_s": 1.5, "lifetime_ps": 42, "percent_of_heat": 3.6}, {"branch": 1, "at": "q = (2/11, 0, 1/5)", "equivalent_wavevectors": 8, "frequency_cm-1": 13, "speed_km_per_s": 1.4, "lifetime_ps": 50, "percent_of_heat": 2.8}, {"branch": 1, "at": "q = (1/11, 1/11, 1/5)", "equivalent_wavevectors": 8, "frequency_cm-1": 10, "speed_km_per_s": 1.1, "lifetime_ps": 58, "percent_of_heat": 2.4}], "heat_capacity_weighted_anharmonic_linewidth_percent_of_frequency": 7.5, "cubic_forces_at_classical_thermal_displacements_percent_of_harmonic": 25, "four_phonon_percent_of_heat_carrying_phonons_scattering": 40, "tunnelling_percent_of_conductivity": 18}, "ground_state": {"method": "r²SCAN+rVV10", "program": "dft", "energy_above_hull_meV_per_atom": 2, "magnetic_order": "none"}, "notes_on_the_results": {"notes": ["The conductivity would be 104% higher without four-phonon scattering, and unchanged in the relaxation-time approximation. The rise without four-phonon scattering is more than those collisions' share suggests, partly since it rests on modes with little other scattering, which are sampled coarsely.", "Our own correction for the longest sound waves, which phono3py's mesh samples poorly, gives 12% of the conductivity.", "Tunnelling isn't calculated again for the mean values without four-phonon scattering, with one isotope of each element and in grains, but is held at 0.10 W/(m K).", "By the fitted force constants, the lowest optical mode at Γ is 20 cm⁻¹, moving the atoms mostly perpendicular to c, with 36% of its kinetic energy on Hg, 34% on Te and 29% on Ag; and the lowest mode of the waves that double the cell, at the zone-boundary point q = (0, 0, 1), is 12 cm⁻¹, with 77% of its kinetic energy on Hg and 23% on Te. Under 40 cm⁻¹ the fit can be off by tens of cm⁻¹, and can hide a weak instability.", "At 300 K its phonons are strongly damped. Heat then also shifts their frequencies, which is left out, and can change the value by a third or more.", "A separate calculation of its harmonic spectrum, by frozen waves, found no imaginary mode at its own wavevectors."]}, "run_times": {"this_property": ["Drawing of randomly displaced supercells: 1 s on 4 vCPUs (AMD EPYC).", "r²SCAN+rVV10 single point, 128 runs: from 8 s (32 atoms, 2×2×2 k-mesh) to 37 s (40 atoms, 2×2×2 k-mesh) on 16 vCPUs, summing to 31 min.", "r²SCAN+rVV10 single point, 16 runs (24 atoms, 9 k-points): 23 to 34 s each on 4 vCPUs (AMD EPYC), summing to 7.0 min.", "r²SCAN DFPT permittivity and Born charges with their ground state (8 atoms, 147 k-points, further k-points of its own for the field's response): 45 s on 16 vCPUs (AMD EPYC).", "phono3py and FourPhonon, phonon Boltzmann transport with three-phonon scattering and randomly sampled four-phonon processes, after a fit of force constants to given forces (8 atoms, 1,210 three-phonon q-points): 2.4 min on 16 vCPUs (AMD EPYC).", "Together these used 9.6 vCPU-hours."]}}